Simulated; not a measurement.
{"formula": "MgF2", "space_group": "P4_2/mnm", "property": "the elastic constants, and the bulk, shear and Young's moduli", "method": {"name": "small strains, starting from the crystal as relaxed in r²SCAN", "program": "VASP 6.6.1", "run_in": "r²SCAN", "as_run": ["VASP strained the relaxed crystal, in r²SCAN."], "in_general": "The cell is strained slightly along each independent direction, its atoms are relaxed, and the elastic constants are read from the stresses, in the ground state's own method and magnetic order. The moduli are Hill's means for a dense polycrystal at 0 K. They say how a perfect crystal gives at first, and nothing of when it yields or breaks. Our DFT code, VASP or ABINIT gives the forces and stresses, and our own scripts fit the constants to them. Outside our DFT code they also relax the atoms, and they correct VASP's stress for its cutoff."}, "notes": ["VASP strained the relaxed crystal, in r²SCAN."], "values": {"bulk_modulus_in_GPa": 108, "shear_modulus_in_GPa": 56, "Young's_modulus_in_GPa": 144}, "structure": {"cell": {"a": 4.61, "c": 3.036}, "sites": [["Mg", "2a", 0, 0, 0], ["F", "4f", 0.3029, 0.3029, 0]], "relaxed_in": "r²SCAN", "starting_structure": "a measured one from the Crystallography Open Database"}, "notes_on_the_results": {"notes": ["Elastic constants in GPa (atoms relaxed under strains of about 1%, x along a and y in the plane of a and b): C₁₁ = 147, C₁₂ = 98.5, C₁₃ = 67.5, C₃₃ = 214, C₄₄ = 58.8, C₆₆ = 104.", "A polycrystal, by Hill's mean: bulk modulus 108 GPa, shear modulus 56.4 GPa, Young's modulus 144 GPa, Poisson's ratio 0.28."]}, "run_times": {"this_calculation": ["The learned potential PET-OMat, finite-difference Hessian to precondition DFT's relaxation, 4 runs (6 atoms): 9 to 12 s each on 4 vCPUs (AMD EPYC), summing to 40 s.", "VASP, r²SCAN relaxation in a fixed cell for the elastic constants, 2 runs (6 atoms, 300 k-points, 4 steps): 84 s to 1.8 min each on 16 vCPUs (AMD EPYC).", "VASP, r²SCAN relaxation in a fixed cell for the elastic constants, 2 runs (6 atoms, 300 k-points, 2 steps): 97 s to 1.8 min each on 4 vCPUs (AMD EPYC).", "Together these used 67 vCPU-minutes."]}}